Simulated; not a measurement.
{"formula": "GdPdBi", "space_group": "F-43m", "property": "Mössbauer parameters", "of": {"nucleus": "155Gd"}, "method": {"name": "r²SCAN+rVV10", "program": "dft", "known_error": "In our tests its isomer shifts missed 17 measured ones by 0.02 mm/s on average, of a range of 0.7."}, "notes": ["The parameters are for atoms at rest. Velocities are for the γ ray of 86.5 keV. The coupling is eQVzz, for the ground level's tabulated quadrupole moment Q of +1270 mb (Stone, IAEA, INDC(NDS)-0833, 2021).", "The isomer shift is against a source in SmPd₃, from the density at the nucleus by a straight line that is fitted to the measured shifts of 17 sites. Thirteen of those sites are in closely related silicides, and none is in an oxide. In our tests on three metals, Vzz was 0.4 to 1.6 times the measured one.", "Spin–orbit coupling is left out, which can move the gradients at and beside Gd and Bi. In our tests it moved some heavy elements' by next to nothing, and Bi's in Bi₂Se₃ by over half.", "The gradients are those of the magnetic state, whose order, uneven filling of the orbitals or slight distortion can give a site a gradient or an asymmetry that the structure's symmetry forbids.", "The remaining notes are on the crystal's structure and ground state.", "The ground state's two gaps alone don't show whether spin–orbit coupling has inverted the bands.", "Without spin–orbit coupling, the gap in r²SCAN+rVV10 of a compound of Pb, Bi or Po can be far wider than the real one, as it is in PbTe and Bi₂Te₃.", "With spin–orbit coupling a gap in r²SCAN+rVV10 is usually too narrow, unless the bands are inverted, so it needn't be nearer the real one than the gap without.", "r²SCAN+rVV10 can choose the wrong magnetic order, or give one to a crystal that really has none."], "values": {"sites": {"Gd": {"isomer_shift_mm_per_s": 0.43, "quadrupole_coupling_mm_per_s": -0.03, "Vzz_1e21_V_per_m2": -0.069, "asymmetry": 0, "Vzz_axis": "along ⟨111⟩ (towards a neighbouring Pd)"}}}, "structure": {"cell": {"a": 6.694}, "sites": [["Gd", "4a", 0, 0, 0], ["Pd", "4c", 0.25, 0.25, 0.25], ["Bi", "4b", 0.5, 0.5, 0.5]], "relaxed_in": "r²SCAN+rVV10", "starting_structure": "a calculated one from the Materials Project"}, "ground_state": {"method": "r²SCAN+rVV10", "program": "dft", "energy_above_hull_meV_per_atom": 0, "magnetic_order": "antiferromagnetic"}, "notes_on_the_results": {"notes": ["No hyperfine field is given, since in our tests at Eu and Gd its contact part was 3 to 8 times the whole measured field.", "The structure's symmetry would allow no gradient at Gd, but the magnetic order, or a distortion too slight to be shown, breaks that symmetry."]}, "run_times": {"this_property": ["r²SCAN+rVV10 single point with electric field gradients (6 atoms, 1,372 k-points, spin-polarised): 37 s on 16 vCPUs (AMD EPYC)."]}}